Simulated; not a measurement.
{"formula": "Sc6AsS5", "space_group": "C2/m", "property": "surface energy and work function", "of": {"face": "(0 1 0)", "termination": "Sc2S2, with Sc2AsS at 1.86 Å beneath it as cut"}, "method": {"name": "r²SCAN on a slab", "program": "dft", "known_error": "In our r²SCAN tests, work functions were 0.2 eV too low on average and up to 0.7 (37 faces of 16 crystals), and five elements' mean surface energies within 21% of measurement; compounds' are untested."}, "notes": ["The surface stress is rough: in our test on one face of a metal, it went from 0.8 to 1.9 N/m with the mesh and the thickness.", "The cut breaks 20.5 Sc–S (2.61 to 2.63 Å) and 5.1 Sc–Sc (3.69 Å) bonds per nm², for the two new faces together.", "The slab is bare and stoichiometric. A learned potential (PET-OMat) chose its cut and starting positions, from which r²SCAN relaxed it. A reconstruction may have been missed, and no other thickness was tried."], "structure": {"cell": {"a": 6.437, "b": 11.146, "c": 6.441, "beta": 109.44}, "sites": [["Sc", "4i", 0.2518, 0, 0.7469], ["Sc", "8j", 0.2474, 0.3325, 0.747], ["As", "2a", 0, 0, 0], ["S", "2d", 0, 0.5, 0.5], ["S", "4g", 0, 0.333, 0], ["S", "4h", 0, 0.1662, 0.5]], "relaxed_in": "r²SCAN", "starting_structure": "a calculated one from the Alexandria database", "slab": {"atoms": 24, "thickness_A": 11.1, "surface_cell": {"a": 6.44, "b": 6.44, "gamma": 70.6}}}, "values": {"surface_energy_J_per_m2": 1.09, "work_function_eV": 2.83, "tensile_surface_stress_averaged_over_directions_N_per_m": 1.1, "outer_atoms_move_out_from_slab_middle_A": {"S": 0.08, "Sc": -0.21}}, "ground_state": {"method": "r²SCAN", "program": "dft", "energy_above_hull_meV_per_atom": 12, "magnetic_order": "none"}, "run_times": {"this_property": ["The learned potential PET-OMat, first guess at the structure, which DFT may not use (12 atoms): 9 s on 4 vCPUs (AMD EPYC).", "The learned potential PET-OMat, screening and relaxations of candidate slabs, 3 runs (at most 112 atoms): from 23 s (1 face) to 3.4 min (17 faces) on 16 vCPUs, summing to 4.2 min.", "r²SCAN relaxation in a fixed cell, 3 runs (cell with vacuum): from 24 s (24 atoms, 36 k-points, 6 steps) to 71 s (48 atoms, 20 k-points, 5 steps) on 16 vCPUs, summing to 2.1 min.", "r²SCAN single point, 3 runs: from 34 s (24 atoms, 81 k-points, cell with vacuum) to 42 s (48 atoms, 42 k-points, cell with vacuum) on 16 vCPUs (AMD EPYC), summing to 1.9 min.", "r²SCAN single point, 3 runs: from 80 s (12 atoms, 1,000 k-points) to 2.2 min (48 atoms, 40 k-points, cell with vacuum) on 4 vCPUs (Intel Xeon), summing to 5.4 min.", "Together these used 2.5 vCPU-hours.", "These runs were for 3 cuts of its faces together."]}}